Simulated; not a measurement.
{"formula": "NaMgF3", "space_group": "Pm-3m", "property": "electric field gradients and quadrupole couplings", "method": {"name": "r²SCAN", "program": "dft", "known_error": "In our tests on 74 crystals, 83 quadrupole couplings of various elements lay typically 10% from the measured ones, and within 25% four times in five, though small ones can be far off."}, "notes": ["The gradients are for atoms at rest. Vzz is the tensor's principal value of largest size.", "The remaining notes are on the crystal's structure and ground state.", "A real form can lie above another if it is made at high pressure or temperature. DFT can also misrank two forms, as r²SCAN puts rutile above anatase, and hcp Co above bcc.", "The gap of a halide in r²SCAN is typically 25 to 35% too narrow, by our tests."], "structure": {"cell": {"a": 3.887}, "sites": [["Na", "1a", 0, 0, 0], ["Mg", "1b", 0.5, 0.5, 0.5], ["F", "3c", 0, 0.5, 0.5]], "relaxed_in": "r²SCAN", "starting_structure": "a calculated one from the Materials Project"}, "values": {"sites": {"Na": {"Vzz_1e21_V_per_m2": 0.0}, "Mg": {"Vzz_1e21_V_per_m2": 0.0}, "F": {"Vzz_1e21_V_per_m2": 2.91, "asymmetry": 0.0, "Vzz_axis": "along ⟨100⟩ (towards a neighbouring Mg)"}}}, "ground_state": {"method": "r²SCAN", "program": "dft", "energy_above_hull_meV_per_atom": 50, "magnetic_order": "none"}, "notes_on_the_results": {"notes": ["Among the atoms of F, Vzz lies along 3 different directions.", "By Löwdin's projections, F's p orbital along the axis of Vzz holds 1.93 electrons, and the two across it 1.96 each on average. These counts move charge from anions to cations, so they compare only between sites with like neighbours, and to about 0.03 electron. In our tests an imbalance of under 0.2 electron followed the gradient poorly.", "The remaining notes are on the crystal's structure and ground state.", "The crystal lies 50 meV per atom above another structure of this formula, a measured one (COD 9010943) in space group Pnma."]}, "run_times": {"this_property": ["r²SCAN single point with electric field gradients (5 atoms, 686 k-points): 4 s on 4 vCPUs (AMD EPYC).", "r²SCAN single point (5 atoms, 686 k-points): 4 s on 4 vCPUs (AMD EPYC).", "Together these used 32 vCPU-seconds."]}}